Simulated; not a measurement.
{"formula": "SrLa2Ru", "space_group": "R3m", "property": "relaxed structure and formation energy", "method": {"name": "r²SCAN", "program": "dft", "known_error": "On alloys and other crystals with few anions or none in our tests, it missed measured formation enthalpies by 0.05 eV per atom and volumes by 1.5% on average. Its competing phases and elements may have used any of our builds. Put on one zero, their energies agreed within 0.13 meV per atom in nine of ten, but about one magnetic run in fifty ended in another state."}, "notes": ["A learned potential took the relaxation's first steps, and DFT finished it. No distortion of lower symmetry was looked for, except any that an order of spins or orbitals brings, so the crystal may be unstable against one.", "The hull is built from a list of measured and predicted phases of these elements, in the same method. Most of those were relaxed by a learned potential and then loosely by DFT, which in a few left the potential's cell as it was.", "In our tests the cohesive energies of 22 transition metals missed by 0.4 eV per atom on average, and a compound carries its elements' errors in proportion.", "The states at the Fermi level are averaged over about 0.1 eV.", "A label such as La1 counts that element's sites, in the structure's order.", "The formation energy is relative to fcc Sr (ferromagnetic in r²SCAN, unlike the real metal; the moments lower that metal by about 8 meV per Sr atom), double hcp La and hcp Ru.", "Our list of phases has no other structure of this formula, so none was compared.", "r²SCAN can give a metal moments that are too large, or that the real one lacks, and can choose the wrong order."], "caution": "Some of these results are doubtful; see the notes after them.", "structure": {"cell": {"a": 4.206, "c": 29.874}, "sites": [["Sr", "3a", 0, 0, 0], ["La", "3a", 0, 0, 0.2178], ["La", "3a", 0, 0, 0.4527], ["Ru", "3a", 0, 0, 0.8357]], "relaxed_in": "r²SCAN", "before_relaxation": {"source": "a calculated one from the Alexandria database", "space_group": "R3m", "cell": {"a": 4.202, "c": 29.511}, "sites": [["Sr", "3a", 0, 0, 0], ["La", "3a", 0, 0, 0.2182], ["La", "3a", 0, 0, 0.451], ["Ru", "3a", 0, 0, 0.8349]]}}, "values": {"formation_energy_eV_per_atom": -0.183, "energy_above_hull_meV_per_atom": 56, "cohesive_energy_eV_per_atom": 4.17, "band_gap_eV": 0.0, "states_at_fermi_level_per_eV_per_atom": 0.5, "unenhanced_sommerfeld_coefficient_mJ_per_K2_per_mol_of_atoms": 1.19, "density_g_per_cm3": 5.08, "volume_Å3_per_atom": 38.14, "magnetic_order": "ferromagnetic", "kind_of_order_is_decided_in_this_method": false, "net_moment_μB_per_formula_unit": 0.17, "dimensions_of_bonding": 3, "is_polar": true, "nearest_neighbours_Å": {"La–Ru": 2.83, "Sr–Sr": 4.21}, "neighbours": {"Sr": "6 Sr at 4.21 Å and 6 La (3 at 4.22 and 3 at 4.31 Å)", "La1": "3 Ru at 2.83 Å, 9 La (3 at 3.81 and 6 at 4.21 Å) and 3 Sr at 4.22 Å", "La2": "3 Ru at 2.85 Å, 9 La (3 at 3.81 and 6 at 4.21 Å) and 3 Sr at 4.31 Å", "Ru": "6 La (3 at 2.83 and 3 at 2.85 Å) [octahedron, angles 84 to 96°]"}, "lowest_mixture_of_other_formulas": [{"formula": "La2Ru", "space_group": "Pnma", "share_of_atoms": 0.75, "formation_energy_eV_per_atom": -0.319, "structure_is_from": "OQMD"}, {"formula": "Sr", "share_of_atoms": 0.25}], "energy_above_that_mixture_meV_per_atom": 56}, "notes_on_the_results": {"notes": ["A rougher run with slight opposed spins ended close enough in energy to parallel spins that those may not be the lowest, so the kind of order isn't decided."]}, "run_times": {"relaxation_and_ground_state": ["The learned potential PET-MAD, first guess at the structure, which DFT may not use (4 atoms): 12 s on 4 vCPUs (AMD EPYC).", "r²SCAN single point, 6 runs: from 8 s (4 atoms, 338 k-points, light settings) to 82 s (8 atoms, 169 k-points, spin-polarised, light settings) on 4 vCPUs, summing to 4.1 min.", "r²SCAN single point, 2 runs (8 atoms, 196 k-points, spin-polarised, light settings): 41 to 56 s each on 16 vCPUs (AMD EPYC).", "r²SCAN relaxation, 4 runs (4 atoms): from 25 s (1,728 k-points, 5 steps) to 92 s (1,728 k-points, spin-polarised, 3 steps) on 16 vCPUs, summing to 3.2 min.", "r²SCAN single point with band energies (4 atoms, 1,728 k-points, bands at 180 k-points, spin-polarised): 2.6 min on 16 vCPUs (Intel Xeon).", "Together these used 2.3 vCPU-hours."]}}